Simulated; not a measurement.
{"formula": "SrIrSi3", "space_group": "I4mm", "property": "Bader charges", "method": {"name": "r²SCAN, with Bader's analysis of the density", "program": "our DFT code", "known_error": "In our tests on over 100 crystals, our DFT code's and VASP's mean charges of an element differed by 0.01 e in the median, and by about 0.3 e at most, in perchlorates, where our DFT code's match a calculation with all the electrons."}, "notes": ["Sites are numbered by element in the order of the structure's list, and are given only where an element's atoms differ by 0.05 e or more.", "A Bader charge is not an oxidation state: in a salt it's usually smaller, and in an alloy it also counts how the atoms share the space.", "Our own script averages the atoms' charges, and gives any maximum of the density on a bond between two like atoms of a non-metal or metalloid to those atoms.", "Electrons between the atoms, as in an electride, count as an atom's unless the density has a maximum there.", "The values leave out spin–orbit coupling."], "values": {"mean_charges_e": {"Sr": 1.36, "Ir": -2.08, "Si": 0.24}, "charges_of_unlike_sites_e": {"Si1": -0.18, "Si2": 0.45}, "mean_basin_volumes_Å3": {"Sr": 16.7, "Ir": 26.0, "Si": 16.2}}, "structure": {"cell": {"a": 4.285, "c": 9.929}, "sites": [["Sr", "2a", 0, 0, 0], ["Ir", "2a", 0, 0, 0.3511], ["Si", "2a", 0, 0, 0.5924], ["Si", "4b", 0, 0.5, 0.2435]], "relaxed_in": "r²SCAN", "starting_structure": "a calculated one, made by putting other elements into a structure from the Materials Project or the Crystallography Open Database and relaxing it with the learned potential PET-OMat"}, "ground_state": {"method": "r²SCAN", "program": "our DFT code", "energy_above_hull_meV_per_atom": 0, "magnetic_order": "none"}, "run_times": {"this_property": ["Our DFT code, r²SCAN single point with Bader charges (5 atoms, 972 k-points): 14 s on 4 vCPUs (AMD EPYC)."]}}